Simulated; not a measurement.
{"formula": "BaMg2AuSi", "space_group": "I4mm", "property": "relaxed structure and formation energy", "method": {"name": "r²SCAN", "program": "dft", "known_error": "On alloys and other crystals with few anions or none in our tests, it missed measured formation enthalpies by 0.05 eV per atom and volumes by 1.5% on average. Its competing phases and elements may have used any of our builds. Put on one zero, their energies agreed within 0.13 meV per atom in nine of ten, but about one magnetic run in fifty ended in another state."}, "notes": ["A learned potential took the relaxation's first steps, and DFT finished it. No distortion of lower symmetry was looked for, except any that an order of spins or orbitals brings, so the crystal may be unstable against one.", "The values with spin–orbit coupling rest on a further run, with no atom moved. All the others leave it out.", "The hull is built from a list of measured and predicted phases of these elements, in the same method. Most of those were relaxed by a learned potential and then loosely by DFT, which in a few left the potential's cell as it was.", "In our tests the cohesive energies of 22 transition metals missed by 0.4 eV per atom on average, and a compound carries its elements' errors in proportion.", "The states at the Fermi level are averaged over about 0.1 eV.", "The formation energy is relative to bcc Ba, hcp Mg, fcc Au and diamond Si.", "Our list of phases has no other structure of this formula, so none was compared."], "values": {"formation_energy_eV_per_atom": -0.535, "energy_above_hull_meV_per_atom": 10, "cohesive_energy_eV_per_atom": 3.24, "band_gap_eV": 0.0, "states_at_fermi_level_per_eV_per_atom": 0.39, "unenhanced_sommerfeld_coefficient_mJ_per_K2_per_mol_of_atoms": 0.91, "density_g_per_cm3": 5.57, "volume_Å3_per_atom": 24.49, "magnetic_order": "none", "formation_energy_with_spin_orbit_eV_per_atom": -0.544, "band_gap_with_spin_orbit_eV": 0.0, "states_at_fermi_level_with_spin_orbit_per_eV_per_atom": 0.39, "dimensions_of_bonding": 3, "is_polar": true, "nearest_neighbours_Å": {"Au–Si": 2.6, "Mg–Si": 2.78, "Ba–Si": 3.47}, "neighbours": {"Ba": "4 Si at 3.47 Å, 4 Au at 3.52 Å and 8 Mg (4 at 3.62 and 4 at 3.79 Å)", "Mg": "2 Si at 2.78 Å, 2 Au at 2.83 Å, 4 Mg at 3.24 Å and 4 Ba (2 at 3.62 and 2 at 3.79 Å)", "Au": "1 Si at 2.60 Å, 4 Mg at 2.83 Å and 4 Ba at 3.52 Å", "Si": "1 Au at 2.60 Å, 4 Mg at 2.78 Å and 4 Ba at 3.47 Å"}, "lowest_mixture_of_other_formulas": [{"formula": "BaMgSi", "space_group": "P4/nmm", "share_of_atoms": 0.333, "formation_energy_eV_per_atom": -0.477, "structure_is_from": "the Materials Project"}, {"formula": "Ba2Mg12Au7", "space_group": "P-6", "share_of_atoms": 0.311, "formation_energy_eV_per_atom": -0.553, "structure_is_from": "Alexandria"}, {"formula": "Mg5Au3", "space_group": "I4/mcm", "share_of_atoms": 0.178, "formation_energy_eV_per_atom": -0.542, "structure_is_from": "Alexandria"}, {"formula": "Ba2AuSi3", "space_group": "Fddd", "share_of_atoms": 0.178, "formation_energy_eV_per_atom": -0.658, "structure_is_by_analogy": true}], "energy_above_that_mixture_meV_per_atom": 10}, "structure": {"cell": {"a": 4.586, "c": 11.643}, "sites": [["Ba", "2a", 0, 0, 0], ["Mg", "4b", 0, 0.5, 0.2409], ["Au", "2a", 0, 0, 0.3829], ["Si", "2a", 0, 0, 0.6061]], "relaxed_in": "r²SCAN", "before_relaxation": {"source": "a calculated one from the Open Quantum Materials Database", "space_group": "I4mm", "cell": {"a": 4.602, "c": 11.713}, "sites": [["Ba", "2a", 0, 0, 0], ["Mg", "4b", 0, 0.5, 0.2403], ["Au", "2a", 0, 0, 0.3824], ["Si", "2a", 0, 0, 0.6055]]}}, "notes_on_the_results": {"notes": ["No moments survive from a start with parallel spins. The first, coarse run had moments, which died in the relaxation."]}, "run_times": {"relaxation_and_ground_state": ["The learned potential PET-MAD, first guess at the structure, which DFT may not use (5 atoms): 19 s on 4 vCPUs (Intel Xeon).", "r²SCAN single point, 4 runs (5 atoms): from 7 s (256 k-points, light settings) to 27 s (864 k-points) on 4 vCPUs, summing to 59 s.", "r²SCAN relaxation (5 atoms, 288 k-points, spin-polarised, 5 steps): 36 s on 4 vCPUs (Intel Xeon).", "r²SCAN relaxation (5 atoms, 864 k-points, 5 steps): 12 s on 16 vCPUs (AMD EPYC).", "r²SCAN single point with band energies (5 atoms, 400 k-points, bands at 153 k-points): 20 s on 4 vCPUs (AMD EPYC).", "r²SCAN single point with density of states (5 atoms, 147 k-points, 1,176-point k-mesh for the density of states): 14 s on 4 vCPUs (AMD EPYC).", "r²SCAN+SOC single point with density of states (5 atoms, 147 k-points, 1,176-point k-mesh for the density of states): 16 s on 16 vCPUs (AMD EPYC).", "Together these used 17 vCPU-minutes."]}}